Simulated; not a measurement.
{"formula": "Tl3PS4", "space_group": "Pnma", "property": "surface energy and band edges", "of": {"face": "(0 0 1)", "termination": "S, with 2 Tl at 0.54 Å beneath it as cut"}, "method": {"name": "r²SCAN+rVV10 on a slab, with HSE06 for the band edges that are marked so", "program": "dft", "known_error": "In our tests on ten faces, ionisation energies were on average 0.4 eV off in HSE06 and 0.8 in r²SCAN, and up to 1.1 and 1.7 too low (MgO), and seven faces' affinities 0.3 and 0.4 eV off on average, and up to 0.9 and 1.2; the surface energy is untested."}, "notes": ["The cut isn't flat, but goes round some atoms.", "The slab is bare and stoichiometric. A learned potential (PET-OMat) chose its cut and starting positions, from which r²SCAN+rVV10 relaxed it, with its middle held. A reconstruction may have been missed.", "The remaining notes are on the crystal's structure and ground state.", "The gap in r²SCAN+rVV10 is typically 20 to 30% too narrow, by our tests.", "With spin–orbit coupling a gap in r²SCAN+rVV10 is usually too narrow, so it needn't be nearer the real one than the gap without."], "caution": "The crystal's structure or ground state is in some doubt; see the notes after the results.", "structure": {"cell": {"a": 8.758, "b": 10.754, "c": 8.992}, "sites": [["Tl", "4c", 0.1172, 0.25, 0.1114], ["Tl", "8d", 0.0571, 0.5474, 0.3029], ["P", "4c", 0.2222, 0.25, 0.5284], ["S", "4c", 0.0068, 0.25, 0.4396], ["S", "4c", 0.2003, 0.25, 0.7576], ["S", "8d", 0.161, 0.5939, 0.9659]], "relaxed_in": "r²SCAN+rVV10", "starting_structure": "a measured one from the Crystallography Open Database", "slab": {"atoms": 96, "thickness_A": 27.0, "surface_cell": {"a": 8.76, "b": 10.75, "gamma": 90.0}}}, "values": {"surface_energy_J_per_m2": 0.35, "ionisation_energy_eV": 5.08, "electron_affinity_eV": 2.88, "ionisation_energy_hse06_eV": 5.25, "electron_affinity_hse06_eV": 2.63, "gap_at_face_eV": 2.2, "tensile_surface_stress_averaged_over_directions_N_per_m": 0.3, "outer_atoms_move_out_from_slab_middle_A": {"S": 0.06}}, "ground_state": {"method": "r²SCAN+rVV10", "program": "dft", "energy_above_hull_meV_per_atom": 0, "magnetic_order": "none"}, "notes_on_the_results": {"notes": ["The cut breaks 17.0 Tl–S (3.07 to 3.44 Å) bonds per nm², besides 4.2 Tl–Tl (3.67 Å) contacts, for the two new faces together.", "The values leave out spin–orbit coupling, which takes the crystal's gap from 2.20 to 2.03 eV, and can move both band edges.", "Another cut of this face gives 0.35 J/m².", "The remaining notes are on the crystal's structure and ground state.", "The ground state's band edges weren't searched for again with spin–orbit coupling, so its gap with that may be too wide."]}, "run_times": {"this_property": ["The learned potential PET-OMat, first guess at the structure, which DFT may not use (32 atoms): 10 s on 4 vCPUs (Intel Xeon).", "The learned potential PET-OMat, screening and relaxations of candidate slabs, 3 runs (at most 128 atoms): from 3.0 min (1 face) to 13 min (15 faces) on 16 vCPUs (AMD EPYC), summing to 20 min.", "r²SCAN+rVV10 relaxation in a fixed cell, 10 runs (4 k-points, cell with vacuum): from 18 s (32 atoms, 8 steps) to 88 s (96 atoms, 7 steps) on 16 vCPUs (AMD EPYC), summing to 8.4 min.", "r²SCAN+rVV10 single point, 16 runs: from 6 s (32 atoms, 3×3×3 k-mesh) to 52 s (96 atoms, 6 k-points, cell with vacuum) on 16 vCPUs (AMD EPYC), summing to 5.9 min.", "r²SCAN+rVV10 single point, 2 runs (32 atoms): 24 s (18 k-points) and 27 s (4 k-points, cell with vacuum) on 4 vCPUs (AMD EPYC).", "r²SCAN+rVV10 single point with band energies, 6 runs: from 12 s (32 atoms, 3×3×3 k-mesh, bands at 1 k-point) to 2.1 min (96 atoms, 6 k-points, bands at 14 k-points, cell with vacuum) on 16 vCPUs (AMD EPYC), summing to 8.0 min.", "r²SCAN+rVV10 single point with band energies (32 atoms, 8 k-points, bands at 1 k-point): 23 s on 4 vCPUs (AMD EPYC).", "HSE06 single point with band energies (32 atoms, 8 k-points, bands at 3 k-points): 26 s on 32 vCPUs (AMD EPYC).", "HSE06 single point, 5 runs (cell with vacuum): from 51 s (32 atoms, 4 k-points) to 2.8 min (64 atoms, 4 k-points) on 16 vCPUs (AMD EPYC), summing to 8.9 min.", "Together these used 14 vCPU-hours.", "These runs were for 5 cuts of its faces together."]}}